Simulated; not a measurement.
{"material": "amorphous HfSiO₄", "defect": "electrons trapped by the film itself, singly and as a closed-shell pair", "method": "These results are calculated by density functional theory, in the hybrid HSE06 unless a key names another functional. The film is modelled by 6 periodic cells, with no surface, which were chosen from 8 for a low energy, a wide gap and few dangling bonds. First the learned potential PET-MAD-S 1.6 quenched them from the melt at about 70 K/ps, with springs to keep hot anions from pairing. r²SCAN then aged each by keeping whichever of over 100 local disturbances lowered it, and r²SCAN+rVV10 relaxed it to zero stress. Plain r²SCAN then relaxed its atoms once more. Each site is one cell, with the deepest trap that was found in it at each charge. A pair can lie elsewhere than a single carrier, or switch several bonds, so U needn't be one trap's. Our plane-wave PAW DFT code relaxed each charge at fixed volume and spin, first in r²SCAN (500 eV) from distorted starts and from the neighbouring charges' structures, and then in HSE06 (450 eV) from the best of those, at Γ. Spin–orbit coupling and zero-point motion are left out. Charged cells have Kumagai and Oba's correction, and vertical levels that of Gake et al., both in our own code, with the film's dielectric constants from perturbation theory in r²SCAN, at Γ in one to three of its cells.", "known_error": "In our tests, mostly on vacancies, H and main-group guests in oxides and nitrides, a site's thermodynamic level in HSE06 moved by 0.05 eV in VASP at the same structures (root mean square), by 0.2 in a cell four times as large, and by 0.2 with 60% more starts, which moved a mean of six sites by 0.1. Most hardly moved, and a few by 1 eV or more. Those starts moved HSE06's vertical levels by 0.4 eV, and formation energies in both HSE06 and r²SCAN by 0.2, apart from two sites in Si₃N₄. Where we compared them, HSE06's gaps of such cells lay from about 1.5 eV under measured ones (SiO₂ and AlN) to about 1 over (Nb₂O₅), so whether a level near an edge is in a real film's gap isn't settled.", "check_against_measurements": "In HSE06, eleven vertical levels in amorphous oxides were 0.9 eV from measured absorption, photoemission and detrapping energies (root mean square), which misses our bar of 0.6, though an absorption also has the attraction that these leave out. The error in a change was 1.2 eV, against 2.1 for predicting none. HSE06's thermodynamic levels in two silicate glasses failed against redox potentials in melts: under 80% of pairs were in order, and changes were worse than predicting none. A melt compensates each charge and these cells don't, and the errors follow the defect's charge, by about 1 eV for each unit.", "definitions": "A level is the Fermi level at which two relaxed charges are equal in energy, whatever barrier lies between them. A vertical level keeps the atoms of its first charge, and has no attraction between electron and hole. Each method's edges are its own highest filled and lowest empty levels of the same cell with nothing added. They can be tail states, and they and the film's own traps can lie on the miscoordinated atoms that a fast quench leaves. U is the level at which a charge gains an electron less that at which it loses one. A carrier counts as spread if under about half of it lies in a sphere of 15 atoms' volume. So small a cell can't hold a shallow, hydrogen-like state. A state with no unpaired electron is spin-restricted. Each method has its own state of each charge, which is the lowest that it found, except that one with a spread carrier has to be 0.7 eV lower to count. Charges that weren't tried can be lower, as the film itself can trap further carriers. A bond is any contact within 0.45 Å of the covalent radii's sum that no third atom bridges at over 80°. An atom's spin or share is that in its Voronoi cell.", "charges_tried": ["0", "−1", "−2"], "site": "3 of 6", "the_host_cells_atoms_by_number_of_bonds_in_r2scan": {"Hf": {"5": 3, "6": 9, "7": 6}, "O": {"2": 35, "3": 35, "4": 2}, "Si": {"4": 18}}, "structure_before_relaxing_made_from_the_r2scan_host": {"lattice_angstrom": [[11.518, -0.113, 0.34], [-0.113, 11.461, 0.199], [0.34, 0.199, 11.289]], "positions_angstrom": {"Hf1": [7.66, 9.2, 2.18], "Hf2": [6.88, 6.23, 3.73], "Hf3": [9.66, 10.24, 7.6], "Hf4": [7.88, 3.55, 4.8], "Hf5": [10.28, 5.76, 9.98], "Hf6": [1.87, 8.16, 2.47], "Hf7": [10.61, 1.58, 5.61], "Hf8": [9.3, 8.92, 10.45], "Hf9": [7.27, 6.75, 11.38], "Hf10": [7.3, 0.22, 5.04], "Hf11": [2.53, 3.62, 5.85], "Hf12": [1.2, 1.51, 1.29], "Hf13": [2.42, 6.29, 8.42], "Hf14": [11.29, 7.45, 7.28], "Hf15": [5.84, 5.38, 6.86], "Hf16": [1.48, 0.86, 7.5], "Hf17": [9.59, 0.59, 2.69], "Hf18": [4.98, 1.98, 6.75], "O19": [6.54, 9.59, 6.0], "O20": [5.34, 0.03, 6.17], "O21": [5.98, 5.49, 8.83], "O22": [7.21, 1.67, 10.68], "O23": [5.86, 9.75, 2.57], "O24": [10.62, 7.07, 11.47], "O25": [10.53, 7.1, 2.91], "O26": [0.44, 6.56, 8.76], "O27": [6.72, 6.99, 5.91], "O28": [11.37, 9.42, 6.47], "O29": [9.76, 3.47, 5.84], "O30": [6.53, 2.09, 5.36], "O31": [7.47, 4.14, 2.76], "O32": [2.27, 10.68, 8.38], "O33": [4.5, 3.94, 6.6], "O34": [4.78, 9.69, 8.24], "O35": [9.92, 5.5, 7.9], "O36": [4.1, 11.14, 3.84], "O37": [10.92, 6.75, 5.5], "O38": [9.6, 9.0, 1.24], "O39": [0.94, 3.48, 1.36], "O40": [8.79, 10.44, 9.35], "O41": [4.07, 6.64, 6.83], "O42": [8.59, 7.06, 9.86], "O43": [3.47, 5.2, 9.66], "O44": [3.64, 10.18, 10.57], "O45": [4.86, 0.98, 9.79], "O46": [3.94, 9.11, 5.83], "O47": [4.98, 6.28, 3.23], "O48": [0.95, 9.36, 3.75], "O49": [2.9, 8.11, 9.14], "O50": [2.88, 7.24, 4.4], "O51": [5.47, 6.03, 11.29], "O52": [6.28, 4.71, 4.91], "O53": [9.72, 2.86, 8.24], "O54": [4.51, 0.02, 1.01], "O55": [0.67, 8.42, 0.95], "O56": [7.76, 8.18, 4.07], "O57": [0.88, 2.35, 5.79], "O58": [3.36, 9.27, 2.07], "O59": [7.47, 6.99, 1.95], "O60": [11.11, 0.34, 1.5], "O61": [1.78, 7.71, 6.72], "O62": [3.01, 4.6, 4.2], "O63": [3.63, 1.87, 4.95], "O64": [3.06, 2.02, 7.4], "O65": [8.87, 5.54, 4.36], "O66": [5.37, 3.51, 10.48], "O67": [1.83, 4.95, 7.04], "O68": [8.08, 4.77, 0.2], "O69": [8.18, 10.69, 3.71], "O70": [2.5, 6.3, 2.16], "O71": [0.56, 1.94, 8.87], "O72": [9.82, 1.42, 10.4], "O73": [8.67, 0.18, 6.36], "O74": [10.49, 8.63, 8.75], "O75": [10.81, 3.91, 10.33], "O76": [2.63, 1.03, 11.13], "O77": [8.84, 8.62, 6.59], "O78": [10.95, 2.26, 3.45], "O79": [10.83, 11.32, 4.65], "O80": [7.52, 8.84, 11.43], "O81": [8.19, 11.25, 1.25], "O82": [11.07, 0.33, 7.19], "O83": [8.67, 1.66, 4.22], "O84": [1.79, 11.28, 5.4], "O85": [9.98, 4.26, 1.9], "O86": [8.54, 2.22, 1.32], "O87": [6.26, 2.34, 8.23], "O88": [11.47, 4.84, 3.86], "O89": [7.74, 4.32, 6.9], "O90": [2.12, 1.01, 2.9], "Si91": [3.19, 7.68, 5.93], "Si92": [7.57, 8.34, 5.68], "Si93": [10.4, 6.05, 4.17], "Si94": [11.27, 3.71, 2.73], "Si95": [9.3, 4.13, 7.3], "Si96": [10.69, 7.78, 1.45], "Si97": [8.47, 3.89, 1.51], "Si98": [5.95, 2.17, 9.79], "Si99": [3.33, 9.64, 9.08], "Si100": [4.42, 10.41, 2.42], "Si101": [5.05, 9.92, 6.68], "Si102": [5.02, 5.05, 10.07], "Si103": [3.41, 5.94, 3.43], "Si104": [0.46, 10.37, 4.87], "Si105": [4.0, 0.22, 10.91], "Si106": [8.57, 1.3, 11.39], "Si107": [2.99, 0.63, 4.18], "Si108": [10.66, 2.5, 9.55]}}, "gap_in_hse06_ev": 6.04, "gap_in_r2scan_ev": 4.88, "levels": [{"charges": "0/−1", "above_valence_edge_in_hse06_ev": 5.34, "below_conduction_edge_in_hse06_ev": 0.7, "above_valence_edge_in_r2scan_ev": 4.43}, {"charges": "−1/−2", "above_valence_edge_in_hse06_ev": 5.46, "below_conduction_edge_in_hse06_ev": 0.58, "above_valence_edge_in_r2scan_ev": 4.66}, {"charges": "0/−2", "above_valence_edge_in_hse06_ev": 5.4, "below_conduction_edge_in_hse06_ev": 0.64, "above_valence_edge_in_r2scan_ev": 4.55}], "vertical_levels": [{"from_charge": "−1", "to_charge": "0", "above_valence_edge_in_hse06_ev": 3.73, "below_conduction_edge_in_hse06_ev": 2.31}, {"from_charge": "−1", "to_charge": "−2", "above_valence_edge_in_hse06_ev": 6.64, "below_conduction_edge_in_hse06_ev": -0.61, "notes_on_hse06": ["Here it lies within the conduction band."]}, {"from_charge": "−2", "to_charge": "−1", "above_valence_edge_in_hse06_ev": 2.56, "below_conduction_edge_in_hse06_ev": 3.48}], "u_by_charge_in_hse06_ev": {"−1": 0.12}, "states_in_hse06": [{"charge": "0", "unpaired_electrons": 0, "lowest_of_the_charges_tried_at_fermi_levels": "below 5.34 eV", "unpaired_electrons_tried_in_either_method": [0], "starts": {"HSE06": 1, "r²SCAN": 3}, "largest_force_ev_per_angstrom": 0.016}, {"charge": "−1", "unpaired_electrons": 1, "carriers": "bound", "lowest_of_the_charges_tried_at_fermi_levels": "above 5.34 eV and below 5.46 eV", "correction_included_in_hse06_ev": 0.18, "atoms_with_most_spin": [{"atom": "Hf17", "spin": 0.41, "bonds": "O at 1.95, O at 2.11, O at 2.16, O at 2.29, O at 2.30, O at 2.47, O at 2.57 Å"}, {"atom": "Hf1", "spin": 0.22, "bonds": "O at 1.95, O at 2.17, O at 2.19, O at 2.20, O at 2.27, O at 2.28, O at 2.29 Å"}], "other_minima": [{"uncorrected_energy_over_this_in_hse06_ev": 0.34, "unpaired_electrons": 1}, {"uncorrected_energy_over_this_in_hse06_ev": 0.42, "unpaired_electrons": 1}, {"uncorrected_energy_over_this_in_hse06_ev": 0.5, "unpaired_electrons": 1}, {"uncorrected_energy_over_this_in_hse06_ev": 1.07, "unpaired_electrons": 1}], "unpaired_electrons_tried_in_either_method": [1], "starts": {"HSE06": 7, "r²SCAN": 12}, "largest_force_ev_per_angstrom": 0.026, "relaxed_positions_of_atoms_that_moved_over_0.15_angstrom": {"Hf5": [10.38, 5.68, 10.06], "Hf8": [9.16, 8.98, 10.34], "Hf17": [9.55, 0.4, 2.69], "O23": [5.82, 9.6, 2.41], "O24": [10.91, 6.57, 11.71], "O38": [9.6, 8.73, 0.98], "O40": [8.67, 10.47, 9.21], "O42": [8.74, 6.99, 9.99], "O69": [7.74, 10.86, 3.64], "O78": [11.13, 2.22, 3.57], "O81": [8.22, 11.1, 1.11], "O85": [9.91, 4.02, 2.02], "O86": [8.39, 2.1, 1.32], "Si96": [10.72, 7.61, 1.41]}}, {"charge": "−2", "unpaired_electrons": 0, "carriers": "bound", "lowest_of_the_charges_tried_at_fermi_levels": "above 5.46 eV", "correction_included_in_hse06_ev": 0.61, "trapped_pairs": [{"what": "a pair of electrons", "mainly_on": [{"atom": "Si95", "share": 0.46, "bonds": "O at 1.64, O at 1.72, O at 1.83 Å"}, {"atom": "Hf5", "share": 0.13, "bonds": "O at 1.98, O at 2.09, O at 2.11, O at 2.17, O at 2.21, O at 2.41 Å"}]}], "unpaired_electrons_tried_in_either_method": [0], "starts": {"HSE06": 1, "r²SCAN": 19}, "largest_force_ev_per_angstrom": 0.031, "relaxed_positions_of_atoms_that_moved_over_0.15_angstrom": {"Hf5": [10.13, 5.73, 9.88], "Hf7": [10.59, 1.64, 6.05], "O23": [5.93, 9.91, 2.69], "O24": [10.52, 7.18, 11.37], "O29": [9.73, 3.2, 5.38], "O30": [6.64, 2.06, 5.51], "O35": [9.99, 5.7, 7.72], "O37": [11.06, 6.78, 5.37], "O39": [0.97, 3.56, 1.22], "O42": [8.48, 7.19, 9.8], "O48": [0.91, 9.54, 3.66], "O53": [10.02, 2.86, 7.92], "O57": [0.96, 2.28, 5.99], "O60": [11.16, 0.19, 1.49], "O68": [8.04, 4.95, 0.16], "O69": [8.38, 10.57, 3.74], "O72": [9.71, 1.51, 10.21], "O73": [8.77, 0.23, 6.24], "O78": [10.86, 2.27, 3.0], "O79": [10.87, 11.53, 4.79], "O81": [8.26, 11.39, 1.25], "O82": [11.11, 0.22, 7.49], "O83": [8.23, 1.62, 3.76], "O85": [9.99, 4.44, 1.71], "O86": [8.53, 2.42, 1.11], "O90": [2.08, 1.16, 2.96], "Si94": [11.24, 3.78, 2.51], "Si95": [8.97, 4.35, 8.0], "Si97": [8.46, 4.02, 1.41]}}]}